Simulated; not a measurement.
{"formula": "HfTaFe4", "space_group": "F-43m", "property": "magnetic ground state among collinear orders", "method": {"name": "r²SCAN", "program": "dft", "known_error": "On metals of V to Ni other than oxides and halides in our tests, it told rightly whether a magnet has a net moment or is an antiferromagnet in 82 of 96, made strong magnets' net moments 14% too large on average, and gave moments to 13 of 22 that have no magnetic order. Its competing phases and elements may have used any of our builds. Put on one zero, their energies agreed within 0.13 meV per atom in nine of ten, but about one magnetic run in fifty ended in another state."}, "notes": ["The moments are spins alone, and a site's is that within a sphere whose radius is about 0.4 of its atom's shortest bond.", "The values with spin–orbit coupling rest on a further run, with no atom moved and the spins started along c. All the others leave it out.", "Moments that are too large can reverse the polarisation's sign, as they do in iron.", "r²SCAN puts the magnetic metals Cr, Fe and Co too low in energy beside many of their compounds, so one that has been made can seem unstable, most of all where that element is among its competing phases.", "In our tests r²SCAN made most magnetic metals' net moments too large, a few by over half. A weak moment can be several times too large, and even a large one may not be real."], "caution": "Some of these results are doubtful; see the notes after them.", "values": {"magnetic_order": "ferrimagnetic", "kind_of_order_is_decided_in_this_method": true, "net_moment_μB_per_formula_unit": 7.44, "magnetisation_T": 1.04, "site_moments_μB": {"Hf": -0.43, "Ta": -0.68, "Fe": 2.39}, "spin_polarisation_at_fermi_level_percent": -2, "with_spin_orbit": {"sizes_of_spin_moments_μB": {"Hf": 0.42, "Ta": 0.66, "Fe": 2.38}, "net_spin_moment_μB_per_formula_unit": 7.44}, "without_it_on_the_same_k_points": {"sizes_of_spin_moments_μB": {"Hf": 0.43, "Ta": 0.67, "Fe": 2.38}, "net_spin_moment_μB_per_formula_unit": 7.42}, "list_of_orders": [{"order": "parallel spins on Fe with Ta opposed", "energy_meV_per_magnetic_atom": 0}, {"order": "spins opposed in 1/4 of the Fe–Fe pairs at 2.45 Å and half at 4.25 Å", "energy_meV_per_magnetic_atom": 112}, {"order": "spins opposed in 1/3 of the Fe–Fe pairs at 2.45 Å and 2/3 at 4.25 Å", "energy_meV_per_magnetic_atom": 184}, {"order": "spins opposed in 2/3 of the Fe–Fe pairs at 2.45 Å and 2/3 at 4.25 Å", "energy_meV_per_magnetic_atom": 317}]}, "structure": {"cell": {"a": 6.938}, "sites": [["Hf", "4a", 0, 0, 0], ["Ta", "4c", 0.25, 0.25, 0.25], ["Fe", "16e", 0.6248, 0.6248, 0.6248]], "relaxed_in": "r²SCAN", "starting_structure": "a calculated one from the Alexandria database"}, "ground_state": {"method": "r²SCAN", "program": "dft", "energy_above_hull_meV_per_atom": 12}, "notes_on_the_results": {"notes": ["By their coarse meshes of k-points, the list's energies can be several meV off.", "The polarisation is averaged over about 0.1 eV, and is negative since it favours the minority spin.", "This is the lowest state found from 14 collinear starts. The list's distances and energies, per Fe, are from rougher runs with fewer k-points, on the structure relaxed from parallel spins. With the two compared states relaxed and with the full k-points, the best other state whose large spins aren't parallel lies 109 meV per Fe higher. The list leaves out further states, from +200 up."]}}